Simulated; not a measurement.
{"title": "Selective deposition: the packing of a layer of butanal on bare cubic TaN(100), distorted", "series": [{"series": "Selective deposition: a layer of butanal on each surface", "what_changes": "the surface"}, {"series": "Selective deposition: a layer of each inhibitor on bare cubic TaN(100), distorted", "what_changes": "the inhibitor"}], "layer": "a layer of whole butanal molecules", "equation": "butanal → butanal*", "notation": "A star marks what is bound to the surface.", "method": {"slab": "The slab was cut from the bulk crystal, with 3 atomic layers. The lowest is held at the bulk's places. The best arrangements from annealing with the learned potential PET-MAD-S were at most 0.01 eV lower in DFT. For this record DFT relaxed all but the 32 held atoms of the slab's 96 (Ta₄₈N₄₈), in a periodic cell of 12.41 by 12.41 Å at 90° (1.54 nm²) that is 25 Å high.", "dft": "Plane-wave PAW DFT, with a cutoff of 540 eV (around which the plane waves fade out), a 3×3 mesh of k-points centred on Γ, Gaussian smearing of 0.2 eV and a dipole correction. Each gas is one molecule in a box, at the same cutoff. Structures were converged on r²SCAN+rVV10's own forces, nearly always to 0.04 eV/Å, and to 0.1 unless a doubt says otherwise, by our optimiser, in which a learned potential only chooses the next point. Each energy is then a single point with a search for lower electronic states, magnetic ones included. The values in optB88-vdW, rev-vdW-DF2 and RPBE are such single points on r²SCAN+rVV10's structures, and not those methods' own minima or saddles. RPBE has no dispersion term, so can put a state that dispersion binds, as it does a large adsorbed molecule, far too high.", "form": "Its form is the adsorbed molecule's, with no further reaction. Our rule on r²SCAN+rVV10's rates picked it as the likeliest to last, of the forms that were calculated.", "search": "Molecules were added one at a time, from 693 starts in all, which the potential PET-MAD (PET-MAD-S 1.6, learned from r²SCAN without spin), with D3(BJ) added, relaxed and ranked. The molecules could change their sites, and evenly spaced starts were tried too. That potential would flatten this face, so its forces on the face's atoms were shifted to vanish at DFT's structure. The best were also annealed from 450 K with a second learned potential. At each listed coverage DFT took a few steps from the best few of each search, and relaxed the lowest. A lower packing may exist."}, "known_errors": ["This method's transition states missed our check against measurements: r²SCAN+rVV10 put 18 of 19, mostly of small molecules on silicon and metals, lower against the gas than experiments do, and was off by 0.38 eV on average (76% of their mean size, or 3.7 decades in a rate at 250 °C), and rev-vdW-DF2 by 0.30 eV (59%). A second check judged r²SCAN+rVV10's mean errors by pass marks that we fixed beforehand. Its measurements are mostly of small molecules, and its desorptions mostly of weakly bound ones, near 200 K. The 55 free-energy barriers to desorption from metals were 22% off, mostly too high, which passes, but is no better than guessing one value for all (rev-vdW-DF2 was 30% off, mostly too low, and misses). Without Au and Ag r²SCAN+rVV10's error is 32%, which would miss. The 31 on bare oxides and graphite were 18% off, which passes (rev-vdW-DF2 was 29% off, and misses). The 20 prefactors of desorption were 1.5 decades off, mostly too high, which only just passes, but is no better than guessing one value for all. The 16 free-energy barriers to a first reaction on metals were 26% off, mostly too low, which misses (rev-vdW-DF2 was 26% off, mostly too low, and misses). The 14 free-energy barriers to a layer's decomposition on metals were 51% off, mostly too high, which misses, and is no better than guessing one value for all (rev-vdW-DF2 was 50% off, and misses). The worst was four times too high, in a perfect layer that left its fragments no free site, and 3 more layers gave no value. The 10 chances that a precursor reacts at a collision were 4.2 decades off, too high in 8, which misses, and is no better than guessing one value for all (rev-vdW-DF2 was 4.0 decades off, too high in 8, and misses). About half of those references are our estimates from the dose that saturates a face, whereas the calculation is for its best site. The 12 chances that H₂ or CH₄ reacts at a collision with a metal were 1.6 decades off, too high in 12, which passes (rev-vdW-DF2 was 1.0 decades off, too high in 10, and passes). The 43 full layers' densities were 27% off, which misses. On metals the outcome was right for 42 of 43 molecules that react on heating, and 18 of 27 that leave whole, which misses. Another 5 of its slowest cases hadn't ended. No rate was checked for a precursor of Mo, Ru or Hf, on a native oxide, or for any precursor on a layer.", "Of 30 random early layers that were searched again, twice as hard and from another seed, 28 (nine on conductors) were compared in r²SCAN+rVV10, as the other two had since been given another form. The full layer's count changed in 10 (36%), by one molecule in seven and by two in three, so its density is rough. At the same coverage the mean energy of adding moved by 0.05 eV on average (4% of its mean size), either way. The first molecule's moved by over 0.1 eV in five, and by 0.69 eV (32%) at most.", "Real cubic TaN has vacancies. This perfect, thin slab distorts, which lifts one top N in four and lowers the energy by about 0.17 eV for each top Ta. That pattern is this cell's, not a measured one, and an adsorbate can change it.", "Every molecule takes one form, that of the first on the clean face, and counts only if it lies about as close to the face as that. Later reactions, such as further bonds to the face or cross-links, are left out, as are the barriers to adding each molecule. The cell holds a whole number of molecules, so the density comes in steps of 0.65 per nm². A real layer has disorder and gaps that so small a cell can't show.", "Energies are electronic ones, extrapolated to no smearing, with no zero-point, thermal or entropy terms and no spin–orbit coupling. They hold for this slab and coverage, and the slab's size wasn't varied for this case.", "These are calculated steps on ideal slabs, and no forecast of whether or where a film grows, even where the methods agree. A rule that we built on such steps called 22 of 50 published cases of selective deposition rightly (44%), where always saying “no selectivity” gets 25.", "The TaN(100) slab isn't in its lowest form. The values here count from the slab as it was prepared, unless they say otherwise. We didn't test whether a state has taken a lower form.", "Our TaN(100) has only three planes, which may be too few. "], "doubts": ["Some of these results are doubtful; see the notes after them."], "coverages": {"about": "An energy of adding is the equation's, for each molecule that was added since the row before, and is negative where that is favourable. Heights are those of each molecule's top atom above the clean face's four highest heavy atoms. The hidden share and the widest opening (a circle's diameter) are of the molecules' van der Waals spheres, seen from straight above. The spacing is the mean distance to the nearest molecule's foot. Charges are Bader's, for each molecule's largest fragment. All but the energies are r²SCAN+rVV10's.", "in_order": [{"molecules": 0, "per_nm2": 0.0, "dipole_e_Å": 0.33, "cell's_moment_muB": 0.1, "work_function_eV": 3.34}, {"molecules": 1, "per_nm2": 0.6, "energy_of_adding_eV": {"r²SCAN+rVV10": -2.69, "rev-vdW-DF2": -2.3, "optB88-vdW": -2.45, "RPBE": -0.98}, "bonds_to_the_face": {"C–Ta": {"for_each_molecule": 1.0, "mean_Å": 2.29}, "O–Ta": {"for_each_molecule": 1.0, "mean_Å": 1.92}}, "heights_Å": [3.6], "spacing_Å": 12.4, "hidden_share": 0.19, "widest_opening_Å": 10.8, "charge_e": -1.05, "dipole_e_Å": 0.34, "cell's_moment_muB": 0.9, "work_function_eV": 3.34}, {"molecules": 2, "per_nm2": 1.3, "bonds_to_the_face": {"C–Ta": {"for_each_molecule": 1.0, "mean_Å": 2.3}, "O–Ta": {"for_each_molecule": 1.0, "mean_Å": 1.93}}, "heights_Å": [3.6, 3.6], "spacing_Å": 8.5, "hidden_share": 0.39, "widest_opening_Å": 5.6, "charge_e": -1.04, "dipole_e_Å": 0.48, "cell's_moment_muB": 0.6, "work_function_eV": 3.19}, {"molecules": 3, "per_nm2": 1.9, "bonds_to_the_face": {"C–Ta": {"for_each_molecule": 1.0, "mean_Å": 2.3}, "O–Ta": {"for_each_molecule": 1.0, "mean_Å": 1.94}}, "heights_Å": [3.5, 3.6, 3.6], "spacing_Å": 6.4, "hidden_share": 0.58, "widest_opening_Å": 5.4, "charge_e": -1.04, "dipole_e_Å": 0.43, "cell's_moment_muB": 1.5, "work_function_eV": 3.16}, {"molecules": 4, "per_nm2": 2.6, "bonds_to_the_face": {"C–Ta": {"for_each_molecule": 1.0, "mean_Å": 2.3}, "O–Ta": {"for_each_molecule": 1.0, "mean_Å": 1.94}}, "heights_Å": [3.5, 3.5, 3.5, 4.5], "spacing_Å": 6.2, "hidden_share": 0.75, "widest_opening_Å": 2.5, "charge_e": -1.03, "dipole_e_Å": 0.31, "cell's_moment_muB": 2.0, "work_function_eV": 3.23}, {"molecules": 5, "per_nm2": 3.2, "bonds_to_the_face": {"C–Ta": {"for_each_molecule": 1.2, "mean_Å": 2.37}, "O–Ta": {"for_each_molecule": 1.0, "mean_Å": 1.93}}, "heights_Å": [3.5, 3.5, 3.7, 4.5, 6.2], "spacing_Å": 4.4, "hidden_share": 0.84, "widest_opening_Å": 2.1, "charge_e": -1.0, "dipole_e_Å": 0.07, "cell's_moment_muB": 0.3, "work_function_eV": 3.49}, {"molecules": 6, "per_nm2": 3.9, "is": "the full layer", "bonds_to_the_face": {"C–Ta": {"for_each_molecule": 1.0, "mean_Å": 2.27}, "O–Ta": {"for_each_molecule": 1.0, "mean_Å": 1.92}}, "heights_Å": [3.5, 4.1, 4.5, 4.5, 4.5, 5.8], "spacing_Å": 3.8, "hidden_share": 0.96, "widest_opening_Å": 0.8, "charge_e": -0.98, "dipole_e_Å": 0.0, "cell's_moment_muB": 0.4, "work_function_eV": 3.54}, {"molecules": 7, "per_nm2": 4.5, "is": "one more than the full layer", "bonds_to_the_face": {"C–Ta": {"for_each_molecule": 1.0, "mean_Å": 2.22}, "O–Ta": {"for_each_molecule": 1.0, "mean_Å": 1.92}}, "heights_Å": [4.4, 4.5, 4.6, 4.8, 5.4, 5.8, 6.4], "spacing_Å": 4.0, "hidden_share": 0.98, "widest_opening_Å": 0.7, "charge_e": -0.93, "dipole_e_Å": -0.24, "cell's_moment_muB": 0.4, "work_function_eV": 3.77}]}, "full_layer": {"criterion": "By our own criterion the layer is full once further molecules would each gain over 1.0 eV less than the first, on average. That is, roughly and within bounds of our own, how much more weakly a molecule could bind and still be taken up and stay at 200 °C.", "molecules": 6, "per_nm2": 3.9, "count_by_each_method_among_the_listed_coverages": {"r²SCAN+rVV10": 6, "rev-vdW-DF2": 6, "optB88-vdW": 6, "RPBE": 6}}, "values": [{"quantity": "the energy of adding the first molecule", "eV": {"r²SCAN+rVV10": -2.69, "rev-vdW-DF2": -2.3, "optB88-vdW": -2.45, "RPBE": -0.98}, "agreement": "The slab's 3 methods with dispersion agree on the sign, and span 0.39 eV, or 14% of r²SCAN+rVV10's value. RPBE, without dispersion, has the same sign as r²SCAN+rVV10."}, {"quantity": "the mean energy of adding a molecule, up to the full layer", "eV": {"r²SCAN+rVV10": -2.55, "rev-vdW-DF2": -2.19, "optB88-vdW": -2.39, "RPBE": -0.66}, "agreement": "The slab's 3 methods with dispersion agree on the sign, and span 0.36 eV, or 14% of r²SCAN+rVV10's value. RPBE, without dispersion, has the same sign as r²SCAN+rVV10."}], "desorption": {"about": "Rates are by transition-state theory, from each named method's energies on r²SCAN+rVV10's structures, with a value for each temperature. The spread is the range of the methods' logarithms. rev-vdW-DF2 and optB88-vdW are close kin, so their agreement shows little. Gases are ideal, with their translation, rigid rotation, symmetry number and spin. Calculated vibrations are r²SCAN+rVV10's harmonic ones, of the whole molecule and of the surface's light atoms that it engages. A small imaginary one counts as real, and any under 50 cm⁻¹ is raised to that. Every site is taken to cover 0.2 nm², to match the calculated one, to ignore its neighbours and to trap each molecule that strikes it while it's empty. Desorption follows from that by detailed balance. “At once” marks a constant over kT/h, about 10¹³ s⁻¹, where this theory fails and no spread is given. Tunnelling, other conformers and a weakly bound molecule's free gliding are left out, so the spread isn't the whole error. These are single steps on an ideal face, and not rates of growth. The rates below, of a molecule alone and from the full layer, both take the vibrations of a lone molecule on the clean face.", "celsius": [150, 250, 350, 450], "log10_per_second_alone": {"r²SCAN+rVV10": [-12.0, -6.0, -1.9, 1.0], "rev-vdW-DF2": [-7.3, -2.2, 1.3, 3.7], "optB88-vdW": [-9.1, -3.7, 0.0, 2.7], "spread": [4.7, 3.8, 3.2, 2.7]}}, "notes": ["In optB88-vdW the atoms' moments differ much from r²SCAN+rVV10's in the clean slab, the cell with 1 molecule, the cell with 2 molecules, the cell with 3 molecules, the cell with 4 molecules, the cell with 5 molecules, the cell with 6 molecules, the cell with 7 molecules and the layer with a hole.", "In rev-vdW-DF2 the atoms' moments differ much from r²SCAN+rVV10's in the clean slab, the cell with 1 molecule, the cell with 2 molecules, the cell with 3 molecules, the cell with 4 molecules, the cell with 5 molecules, the cell with 6 molecules, the cell with 7 molecules and the layer with a hole.", "In RPBE the atoms' moments differ much from r²SCAN+rVV10's in the clean slab, the cell with 1 molecule, the cell with 2 molecules, the cell with 3 molecules, the cell with 4 molecules and the cell with 5 molecules."], "structure": {"about": "The full layer as r²SCAN+rVV10 relaxed it, in Å, without the hydrogens on carbon. The vacuum lies along +z.", "cell_in_the_plane": [[12.41, 0.0], [0.0, 12.41]], "molecules": ["C 8.18 4.48 13.03; C 9.64 4.12 13.30; C 9.93 2.65 13.59; C 9.72 1.63 12.47; O 8.28 1.54 12.24", "C 4.78 7.68 14.56; C 4.27 6.98 13.31; C 4.17 5.47 13.54; C 3.68 4.56 12.43; O 2.22 4.64 12.28", "C 5.14 14.02 14.47; C 4.58 13.23 13.30; C 4.74 11.72 13.49; C 4.12 10.79 12.46; O 2.68 10.88 12.54", "C 8.53 11.23 14.53; C 8.47 10.17 13.44; C 9.34 8.96 13.78; C 9.36 7.84 12.72; O 8.00 7.69 12.27", "C 13.61 14.47 14.29; C 13.17 13.49 13.22; C 12.87 12.09 13.74; C 12.62 10.99 12.72; O 11.23 10.96 12.31", "C 0.73 5.69 15.94; C 0.75 6.81 14.90; C -0.25 6.56 13.77; C -0.23 7.65 12.71; O 1.13 7.75 12.24"], "atoms_of_the_face_that_they_are_bonded_to": "Ta 4.54 4.64 10.32; Ta 4.65 10.83 10.30; Ta 7.70 7.75 10.38; Ta 7.68 1.54 10.41; Ta 10.77 7.75 10.94; Ta 10.96 10.82 10.42; Ta 10.70 1.66 10.37; Ta 1.51 4.56 10.50; Ta 1.48 7.68 10.36; Ta 1.59 10.83 10.95"}, "notes_on_the_results": {"doubts": ["The program warned of the clean slab (uncompensated moments).", "The single point of the layer with a hole lies 0.05 eV below its relaxation's last energy, so the two are in unlike electronic states."]}, "run_times": ["search for a layer's packing with the learned potential PET-MAD and D3(BJ), 10 runs (109 to 226 atoms): 273 to 1,209 s each on 32 vCPUs (Intel Xeon).", "r²SCAN+rVV10 relaxation, with the learned potential PET-MAD choosing the steps, 5 runs (96 to 213 atoms): 191 to 2,541 s each on 16 vCPUs (AMD EPYC, Intel Xeon).", "r²SCAN+rVV10 single point, with a search for lower electronic states, 12 runs (96 to 213 atoms): 2,983 to 9,573 s each on 32 vCPUs (AMD EPYC, Intel Xeon).", "anneals by molecular dynamics, and relaxations with a learned potential, and not DFT, 9 runs (109 to 213 atoms): 147 to 212 s each on one shared H100.", "r²SCAN+rVV10 start of a relaxation, with the learned potential PET-MAD choosing the steps, 45 runs (109 to 213 atoms): 577 to 2,059 s each on 16 vCPUs (AMD EPYC, Intel Xeon).", "r²SCAN+rVV10 relaxation of a molecule in the DFT code, with the learned potential PET-MAD choosing the steps (13 atoms): 26 s on 8 vCPUs (AMD EPYC).", "r²SCAN+rVV10 single point of a molecule in the DFT code, with a search for lower electronic states (13 atoms): 25 s on 8 vCPUs (AMD EPYC).", "search for a layer's weakest molecule with the learned potential PET-MAD and D3(BJ) (174 atoms): 80 s on 16 vCPUs (AMD EPYC).", "rev-vdW-DF2 single point, with a search for lower electronic states, 9 runs (96 to 187 atoms): 403 to 982 s each on 32 vCPUs (AMD EPYC, Intel Xeon).", "optB88-vdW single point, with a search for lower electronic states, 9 runs (96 to 187 atoms): 414 to 773 s each on 32 vCPUs (AMD EPYC, Intel Xeon).", "RPBE single point, with a search for lower electronic states, 9 runs (96 to 187 atoms): 573 to 3,053 s each on 32 vCPUs (AMD EPYC, Intel Xeon).", "rev-vdW-DF2 single point of a molecule in the DFT code, with a search for lower electronic states (13 atoms): 36 s on 8 vCPUs (AMD EPYC).", "optB88-vdW single point of a molecule in the DFT code, with a search for lower electronic states (13 atoms): 39 s on 8 vCPUs (AMD EPYC).", "RPBE single point of a molecule in the DFT code, with a search for lower electronic states (13 atoms): 20 s on 8 vCPUs (AMD EPYC)."]}